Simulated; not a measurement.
{"formula": "Ti3NbN", "space_group": "C2/m", "property": "electric field gradients and quadrupole couplings", "method": {"name": "r²SCAN", "program": "dft", "known_error": "In our tests on 74 crystals, 83 quadrupole couplings of various elements lay typically 10% from the measured ones, and within 25% four times in five, though small ones can be far off."}, "notes": ["The gradients are for atoms at rest. Vzz is the tensor's principal value of largest size. A coupling is the size of eQVzz/h, for the isotope's tabulated quadrupole moment Q (Stone, IAEA, INDC(NDS)-0833, 2021). A site's number counts its element's sites in the structure's order."], "caution": "Some of these results are doubtful; see the notes after them.", "structure": {"cell": {"a": 9.836, "b": 4.307, "c": 7.313, "beta": 111.03}, "sites": [["Ti", "4i", 0.0963, 0, 0.1975], ["Ti", "4i", 0.1409, 0, 0.6605], ["Ti", "4i", 0.3544, 0, 0.0629], ["Nb", "4i", 0.3831, 0, 0.553], ["N", "4i", 0.1292, 0, 0.9374]], "relaxed_in": "r²SCAN", "starting_structure": "a calculated one from the Alexandria database"}, "values": {"sites": {"Ti1": {"Vzz_1e21_V_per_m2": 5.09, "asymmetry": 0.45, "isotope": "49Ti", "quadrupole_coupling_size_MHz": 30.4, "highest_NQR_line_MHz": 6.37}, "Ti2": {"Vzz_1e21_V_per_m2": 4.26, "asymmetry": 0.87, "isotope": "49Ti", "quadrupole_coupling_size_MHz": 25.4, "highest_NQR_line_MHz": 5.0}, "Ti3": {"Vzz_1e21_V_per_m2": 3.38, "asymmetry": 0.03, "isotope": "49Ti", "quadrupole_coupling_size_MHz": 20.2, "highest_NQR_line_MHz": 4.32}, "Nb": {"Vzz_1e21_V_per_m2": -12.0, "asymmetry": 0.18, "Vzz_axis": "at 79° to its shortest bond (to Ti)", "isotope": "93Nb", "quadrupole_coupling_size_MHz": 92.5, "highest_NQR_line_MHz": 15.4}, "N": {"Vzz_1e21_V_per_m2": 1.36, "asymmetry": 0.98, "isotope": "14N", "quadrupole_coupling_size_MHz": 0.674, "highest_NQR_line_MHz": 0.67}}}, "ground_state": {"method": "r²SCAN", "program": "dft", "energy_above_hull_meV_per_atom": 73, "magnetic_order": "none"}, "notes_on_the_results": {"notes": ["By Löwdin's projections, Nb's d orbitals hold 4.64 electrons, and dxy + dx²−y² − (dxz + dyz)/2 − dz² is +0.11, with z along the axis of Vzz. These counts move charge from anions to cations, so they compare only between sites with like neighbours, and to about 0.03 electron. A positive imbalance makes Vzz more positive, but uneven p orbitals, which aren't counted, often outweigh it.", "At Ti1, Ti2, Ti3 and N, a coarser mesh of k-points may change the gradient by up to a quarter, or by 0.04 × 10²¹ V/m² where it is small.", "Where the asymmetry is near 1, Vzz's sign and axis say little."]}, "run_times": {"this_property": ["r²SCAN single point with electric field gradients, 2 runs (10 atoms): 12 s (1,512 k-points) and 17 s (2,800 k-points) on 16 vCPUs (AMD EPYC).", "r²SCAN single point (10 atoms, 756 k-points, spin-polarised): 38 s on 16 vCPUs (AMD EPYC).", "Together these used 18 vCPU-minutes."]}}